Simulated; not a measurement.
{"formula": "C2H18F6N8O2Si", "space_group": "P-1", "property": "refractive index and optical absorption", "method": {"name": "r²SCAN+rVV10 by independent particles, moved to HSE06's gap, without excitons, local fields, phonons or spin–orbit coupling", "program": "dft", "known_error": "In our tests on three crystals of molecules or rare-gas atoms the refractive index was 6 to 9% too high, partly because their relaxed cells are denser than the measured ones."}, "notes": ["Local fields, which are strong in a molecule or a molecular ion, would lower the index most along its bonds, and can halve the birefringence, though they hardly changed a carbonate's.", "The onsets rest on HSE06's gap, which is too narrow in such crystals, and leave out excitons, which lower a real edge and so take back much of that error, or reverse it. In our two tests, that gap lay 0.3 and 0.4 eV above the measured edge of absorption.", "The remaining notes are on the crystal's structure and ground state.", "In a crystal of molecules, the gap in r²SCAN+rVV10 was typically 35 to 45% narrower than by G₀W₀ in our tests."], "structure": {"cell": {"a": 6.39, "b": 6.516, "c": 7.667, "alpha": 73.73, "beta": 84.01, "gamma": 91.87}, "sites": [["Si", "1a", 0, 0, 0], ["C", "2i", 0.4756, 0.238, 0.5232], ["O", "2i", 0.2736, 0.4565, 0.1354], ["N", "2i", 0.1747, 0.6773, 0.6235], ["N", "2i", 0.2698, 0.2408, 0.51], ["N", "2i", 0.3926, 0.6788, 0.6301], ["N", "2i", 0.4497, 0.8417, 0.3183], ["H", "2i", 0.1138, 0.5238, 0.6777], ["H", "2i", 0.1115, 0.7661, 0.7033], ["H", "2i", 0.1617, 0.1672, 0.617], ["H", "2i", 0.2221, 0.3818, 0.0534], ["H", "2i", 0.2239, 0.3082, 0.3848], ["H", "2i", 0.2565, 0.6077, 0.0809], ["H", "2i", 0.2933, 0.8612, 0.3183], ["H", "2i", 0.457, 0.6163, 0.7483], ["H", "2i", 0.4499, 0.08, 0.7933], ["F", "2i", 0.0531, 1.0065, 0.2102], ["F", "2i", 0.1237, 0.246, 0.9064], ["F", "2i", 0.2323, 0.8874, 0.9674]], "relaxed_in": "r²SCAN+rVV10", "starting_structure": "a measured one from the Crystallography Open Database"}, "values": {"refractive_index_at_long_wavelengths": 1.5, "electronic_permittivity": 2.26, "refractive_index_at_589_nm": 1.51, "refractive_index_at_589_nm_by_polarisation": {"at 11° from b": 1.43, "at 31° from c": 1.55, "at 23° from a": 1.56}, "birefringence_at_long_wavelengths": 0.119, "birefringence_at_589_nm": 0.126, "abbe_number": 66, "onset_of_direct_absorption_at_1_per_μm_eV": 7.17, "onset_above_band_gap_eV": 0.34, "onset_of_direct_absorption_at_10_per_μm_eV": 7.38, "direct_absorption_at_589_nm_per_μm": 0, "efficiency_of_an_ideal_solar_cell_0.5_μm_thick_by_direct_absorption_percent": 0.0}, "ground_state": {"method": "r²SCAN+rVV10", "program": "dft", "energy_above_hull_meV_per_atom": 88, "magnetic_order": "none"}, "notes_on_the_results": {"notes": ["Every transition is moved up by 1.16 eV, which makes the least direct gap 6.91 eV, as in HSE06. The band gap in HSE06 is 6.83 eV, and without phonons nothing is absorbed between the two.", "The transition across r²SCAN+rVV10's least direct gap, at Γ, is forbidden or nearly so: its Kane energy 2|p|²/m is under 0.01 eV. The first transition at that point whose mean Kane energy is 1 eV or more lies 0.72 eV higher.", "The polarisations' onsets lie close together: their spread, from where one reaches 1 per μm to where all do, is 0.08 eV.", "Up to 14 eV, the mean ε₂, smoothed by 0.1 eV, has peaks of 2.4 at 7.6 eV and 3.1 at 8.0 eV.", "The remaining notes are on the crystal's structure and ground state.", "Its volume ends 7% smaller than in the measured structure from which it began. The calculation leaves out thermal and zero-point expansion."]}, "run_times": {"this_property": ["HSE06 single point with band energies (37 atoms, 18 k-points, bands at 6 k-points): 16 s on 16 vCPUs (AMD EPYC).", "r²SCAN+rVV10 single point with independent-particle optics (37 atoms, 60 k-points, 30-point k-mesh for the optics, 147 bands, k·p interpolation between the k-points): 26 s on 16 vCPUs (AMD EPYC).", "r²SCAN+rVV10 single point with independent-particle optics (37 atoms, 60 k-points, 1 k-point for the optics, 61 empty bands): 28 s on 16 vCPUs (AMD EPYC).", "Together these used 19 vCPU-minutes."]}}